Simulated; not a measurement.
{"formula": "NiPt6Si2", "space_group": "C2/m", "property": "electric field gradients and quadrupole couplings", "method": {"name": "r²SCAN", "program": "our DFT code", "known_error": "These runs use's own PAW data, which differ from the ground state's."}, "notes": ["The gradients are for atoms at rest. Vzz is the tensor's principal value of largest size. A coupling is the size of eQVzz/h, for the isotope's tabulated quadrupole moment Q (Stone, IAEA, INDC(NDS)-0833, 2021). A site's number counts its element's sites in the structure's order.", "Spin–orbit coupling is left out, which can move the gradients at and beside Pt. In our tests it moved some heavy elements' by next to nothing, and Bi's in Bi₂Se₃ by over half."], "caution": "Some of these results are doubtful; see the notes after them.", "structure": {"cell": {"a": 11.124, "b": 3.752, "c": 7.957, "beta": 129.52}, "sites": [["Ni", "2a", 0, 0, 0], ["Pt", "4i", 0.001, 0, 0.3286], ["Pt", "4i", 0.2995, 0, 0.3556], ["Pt", "4i", 0.3344, 0, 0.9883], ["Si", "4i", 0.3815, 0, 0.7259]], "relaxed_in": "r²SCAN", "starting_structure": "a calculated one from the Alexandria database"}, "values": {"sites": {"Ni": {"Vzz_1e21_V_per_m2": -3.99, "asymmetry": 0.3, "isotope": "61Ni", "quadrupole_coupling_size_MHz": 15.6, "highest_NQR_line_MHz": 7.93}, "Pt1": {"Vzz_1e21_V_per_m2": -17.2, "asymmetry": 0.14, "Vzz_axis": "at 73° to its shortest bond (to Si)"}, "Pt2": {"Vzz_1e21_V_per_m2": 11.2, "asymmetry": 0.8, "Vzz_axis": "at 50° to its shortest bond (to Si)"}, "Pt3": {"Vzz_1e21_V_per_m2": -8.99, "asymmetry": 0.8, "Vzz_axis": "along b"}, "Si": {"Vzz_1e21_V_per_m2": 1.32, "asymmetry": 0.86}}}, "ground_state": {"method": "r²SCAN", "program": "our DFT code", "energy_above_hull_meV_per_atom": 95, "magnetic_order": "none"}, "notes_on_the_results": {"notes": ["By Löwdin's projections in our DFT code, Pt1's d orbitals hold 9.02 electrons, and dxy + dx²−y² − (dxz + dyz)/2 − dz² is −0.01, with z along the axis of Vzz; Pt2's d orbitals hold 9.02 electrons, and dxy + dx²−y² − (dxz + dyz)/2 − dz² is −0.08, with z along the axis of Vzz; Pt3's d orbitals hold 9.00 electrons, and dxy + dx²−y² − (dxz + dyz)/2 − dz² is −0.05, with z along the axis of Vzz. These counts move charge from anions to cations, so they compare only between sites with like neighbours, and to about 0.03 electron. A positive imbalance makes Vzz more positive, but uneven p orbitals, which aren't counted, often outweigh it.", "The gradient at Pt1, Pt2 and Pt3 is what is left of large parts that cancel.", "The gradient at Ni is less sure than the known error says. In our repeats of gradients over 0.3 × 10²¹ V/m² that passed our other checks, our DFT code's and VASP's sizes differed by over a quarter at 17 of 48 sites of Ni, against 4% of the sites of most other elements.", "At Ni and Si, a coarser mesh of k-points may change the gradient by up to a quarter, or by 0.04 × 10²¹ V/m² where it is small.", "We haven't compared a gradient at Pt1, Pt2 and Pt3 with measurement, so the known error doesn't cover it.", "Where the asymmetry is near 1, Vzz's sign and axis say little."]}, "run_times": {"this_property": ["Our DFT code, r²SCAN single point with electric field gradients (9 atoms, 3,300 k-points): 36 s on 16 vCPUs (Intel Xeon).", "Our DFT code, r²SCAN single point with electric field gradients on a coarser k-mesh as a check (9 atoms, 1,536 k-points): 89 s on 4 vCPUs (Intel Xeon).", "Our DFT code, r²SCAN single point (9 atoms, 756 k-points): 16 s on 16 vCPUs (AMD EPYC).", "Together these used 20 vCPU-minutes."]}}